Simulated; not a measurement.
{"formula": "Sc4Pd3Pt", "space_group": "R-3m", "property": "plasma frequency and Fermi velocity", "method": {"name": "r²SCAN", "program": "The DFT code and BoltzTraP2 26.3.1", "known_error": "In our tests on 28 metals, its plasma frequencies missed the measured ones by 13% in the median and were mostly too high, most of all in the magnets Fe and FeSn, at 1.7 and 2.6 times the measured."}, "notes": ["BoltzTraP2 interpolated the bands from 1030 irreducible k-points. The sums over the Fermi surface are at 300 K, without spin–orbit coupling. The plasma frequency is Drude's, unscreened. All electrons are taken to have one mean free path λ, which isn't calculated. Correlations that make electrons heavier are left out."], "values": {"plasma_frequency_eV": 5.76, "rms_fermi_velocity_1e5_m_per_s": 6.11, "resistivity_times_mean_free_path_1e-16_ohm_m2": 9.48, "lowest_plasma_frequency_eV": 5.73, "highest_plasma_frequency_eV": 5.78, "resistivity_times_mean_free_path_along_best_axis_1e-16_ohm_m2": 9.4, "resistivity_times_mean_free_path_along_worst_axis_1e-16_ohm_m2": 9.64}, "structure": {"cell": {"a": 4.652, "c": 22.8}, "sites": [["Sc", "6c", 0, 0, 0.1257], ["Sc", "6c", 0, 0, 0.3757], ["Pd", "3a", 0, 0, 0], ["Pd", "6c", 0, 0, 0.251], ["Pt", "3b", 0, 0, 0.5]], "relaxed_in": "r²SCAN", "starting_structure": "a calculated one from the Alexandria database"}, "ground_state": {"method": "r²SCAN", "program": "dft", "energy_above_hull_meV_per_atom": 0, "magnetic_order": "none"}, "notes_on_the_results": {"notes": ["The plasma frequency is 5.78 eV in the ab plane and 5.73 along c, with a root mean square of 5.76. On their own k-mesh, these sums have 0.60 states per eV and atom at the Fermi level.", "The resistivity times λ is 9.40 × 10⁻¹⁶ Ω m² in the ab plane and 9.64 along c, with a harmonic mean of 9.48."]}, "run_times": {"this_property": ["r²SCAN single point with band energies, 2 runs (8 atoms, 338 k-points): 13 s (bands at 58 k-points) and 21 s (bands at 144 k-points) on 4 vCPUs (AMD EPYC).", "r²SCAN single point with band energies, 5 runs (8 atoms, 338 k-points): from 12 s (bands at 320 k-points) to 21 s (bands at 1,030 k-points) on 16 vCPUs (AMD EPYC), summing to 76 s.", "BoltzTraP2, band interpolation and Boltzmann transport, 4 runs (8 atoms, 5 bands): from 8 s (58 irreducible k-points) to 15 s (1,030 irreducible k-points) on 4 vCPUs (AMD EPYC), summing to 42 s.", "Together these used 25 vCPU-minutes."]}}